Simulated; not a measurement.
{"step": "Rh(hfac)(CO)2* → Rh(hfac)(CO)* + CO*", "covered_by": "Zn*, 25 in the cell, or 15.9 a nm²", "abbreviations": {"hfac": "hexafluoroacetylacetonate, C5HO2F6"}, "face": "Rh(111)", "about": "Part of a network of reactions for the thermal atomic layer deposition of Rh on itself. The slab was cut from the crystal at rev-vdW-DF2's lattice (a = 3.811 Å), and is 6.6 Å thick, with its lowest 50% of atoms held. In rev-vdW-DF2's tests of this slab with Cl, CO and an adatom, a finer k-mesh than the energies' moved an energy of adsorption by up to 0.01 eV (0.6%), a wider cell (where the site was the same) by 0.04 eV (2.1%), and more held layers by 0.06 eV (3.0%), where the percentages are of those energies' mean size. The clean slab has no moment in rev-vdW-DF2, but r²SCAN+rVV10 has a magnetic state that is 3 meV an atom lower, which isn't used.", "method": "Plane-wave PAW DFT in our DFT code. rev-vdW-DF2 made the structures and vibrations, from starts that learned potentials proposed, and r²SCAN+rVV10, optB88-vdW and RPBE are single points on those structures. optB88-vdW is close kin to rev-vdW-DF2, so their agreement shows little. RPBE has no dispersion, so it binds large fragments too weakly, to the slab and to each other. A star marks what is adsorbed. Energies are electronic, with no zero-point energy unless they say so. PET-MAD ran with D3 dispersion. The slab is Rh100, with its lowest 50 atoms held, in a cell of 1.57 nm² by 27.5 Å, with a dipole correction. Its k-mesh is 2×2 shifted for structures and 3×3 for energies, which are extrapolated from a Gaussian smearing of 0.2 eV. Each energy had a search for lower electronic states. rev-vdW-DF2's also tested for a magnet, and the other methods have spin only where it found one. In a bond or a structure the slab's atoms are marked (s) and the layer's (l), and z is from the slab's highest atom under the layer alone. Atoms count as bonded within 1.22 times the sum of their covalent radii plus 0.1 Å, and hollows of different stacking aren't told apart. Wavenumbers are with the slab held still, so by the reduced mass the stretch of a bond to one of its atoms is too low, by up to about half where that atom is much the lighter. The layer is held still too, so the stretch of a heavy atom's bond to one of its light atoms can be several times too low. The layer serves as the surface. Its atoms stay near their places in the lowest arrangement found in which all touch the slab, and none of the slab's moves by over about 1.8 Å. Each energy is taken against that layer alone. Whatever the equation names is added to the whole layer. Whether such a layer would form, or last at a process's temperature, isn't tested here. Each reactant and product is at its lowest found, in a cell of its own with the whole layer.", "the_layer_alone_in_rev-vdW-DF2": {"copies_by_their_bonds": {"Zn to 3 Rh": 25}, "contacts_of_bonding_length_between_copies": {"Zn–Zn": 75}}, "search": "The learned potential PET-MAD began 18 scans and 40 guesses with the bonds half made, and refined the lowest. DFT tried 3 of its lowest paths, and a lower one may exist. Moves between sites are taken to be faster than the step.", "known_errors": ["Against 15 barriers of small molecules on Ru, Rh, Ir and NiAl, derived from measurements (three are those of functionals that match molecular beams, one of them RPBE), the mean absolute error was 0.41 eV (46% of the mean size) in rev-vdW-DF2, 0.50 (55%) in r²SCAN+rVV10, 0.35 (39%) in optB88-vdW and 0.16 (18%) in RPBE. On average rev-vdW-DF2 put the 7 from the gas 0.56 eV (77%) too low, the 5 splittings on the surface 0.29 eV (31%) too low and the 3 recombinations 0.28 eV (22%) too high. In rev-vdW-DF2, 29 differences between them of over 0.2 eV (0.87 on average) were 58% off, and 86% had the right sign. So rev-vdW-DF2 missed our pass mark (0.2 eV and 25%, with differences under 50% off and 85% right in sign). RPBE met it. Trends between faces are barely tested. No measured case had a halogen, a precursor or a large ligand, or was on Mo or a silicide.", "In all 26 whole reactions that were checked against tabulated enthalpies (of metal halides, carbonyls and RuO₄), all four methods put the way from the gaseous precursor to the film too far uphill, by a mean 1.6 to 1.9 eV a molecule (47% to 57% of the mean size). Their spread doesn't show this error, and how it's shared among the steps is unknown.", "That check is of clean faces. Among spectators only two values were checked, water's binding among O on Ru and CO's barrier to burning among O on Rh (with 0.44 of a layer, against the measured 0.5), and the mean absolute error was 0.18 eV (20% of the mean size) in rev-vdW-DF2, 0.33 (37%) in r²SCAN+rVV10, 0.18 (21%) in optB88-vdW and 0.27 (30%) in RPBE. These are too few for a pass.", "A lower arrangement may exist. A fragment that is no step's reactant has seldom had such a start.", "Of 161 random states and tops on covered faces, a search twice as long from another seed found one lower by over 0.1 eV for 29 (18%), by 1.12 eV at most, and only a higher one for 25. It found one for 1 of the 2 that had none.", "In 14 random cases with no spin in the narrower cells, VASP's r²SCAN+rVV10 gave the saddles' heights over their two ends within 0.008 eV of this program's on average (1.0% of their mean size), and 0.04 eV at worst."], "outcome": "The top is a saddle that was converged on DFT's forces, with a negative curvature along its mode. DFT relaxations from its two sides gave the structures before and after it. Those could stop at 0.05 eV/Å, so either may be a shelf and no true minimum.", "top_above_the_reactants_eV": {"covered": {"rev-vdW-DF2": 0.89, "r²SCAN+rVV10": 1.1, "optB88-vdW": 0.89, "RPBE": 0.27, "range": "0.83 eV, 105% of their mean size (0.21 eV without RPBE)"}, "clean": {"rev-vdW-DF2": 0.4, "r²SCAN+rVV10": 0.44, "optB88-vdW": 0.38, "RPBE": 0.27}}, "top_above_the_free_molecule_eV": {"covered": {"rev-vdW-DF2": -0.06, "r²SCAN+rVV10": -0.47, "optB88-vdW": -0.31, "RPBE": 1.55, "range": "2.02 eV, 338% of their mean size (0.41 eV without RPBE)", "signs": "differ, but only by RPBE's"}, "clean": {"rev-vdW-DF2": -2.98, "r²SCAN+rVV10": -3.82, "optB88-vdW": -3.04, "RPBE": -0.14}}, "rise_of_the_top_from_the_clean_face_eV": {"rev-vdW-DF2": 2.92, "r²SCAN+rVV10": 3.35, "optB88-vdW": 2.73, "RPBE": 1.69, "range": "1.66 eV, 62% of their mean size (0.62 eV without RPBE)", "signs": "agree"}, "rates": {"about": "By transition-state theory, at kT/h over the highest in free energy of the top and the two sides, with no tunnelling, diffusion or count of equivalent paths. Where two fragments meet, a constant is per site, and is to be multiplied by both coverages. The adsorbate's atoms vibrate harmonically on a rigid slab, with imaginary modes and those under 50 cm⁻¹ raised to that, which understates the entropy of what is loosely bound. They leave out the layer's own vibrations and the entropy of its arrangements. The products apart have no energy here, so no rise to them is counted.", "°C": [200, 300, 400], "forward": {"rev-vdW-DF2_zero_point_change_to_the_top_eV": -0.04, "rev-vdW-DF2_prefactor_over_the_top_at_300_°C_per_s": "1.1e+14", "log10_rate_constant_per_s": {"rev-vdW-DF2": [4.9, 6.6, 7.8], "r²SCAN+rVV10": [2.6, 4.7, 6.2], "optB88-vdW": [4.9, 6.6, 7.7], "RPBE": [11.5, 12.0, 12.4], "range": [8.9, 7.3, 6.2], "range_without_RPBE": [2.3, 1.9, 1.6]}}, "from_the_gas": {"about": "Of an ideal gas that is trapped at every collision, and then either leaves or takes this step, on 15 sites a nm².", "collisions_per_site_and_s_at_10_Pa": [4200.0, 3800.0, 3500.0], "log10_chance_per_collision": {"rev-vdW-DF2": [-3.9, -3.9, -3.9], "r²SCAN+rVV10": [-0.1, -0.5, -0.9], "optB88-vdW": [-1.3, -1.8, -2.0], "RPBE": [-21.0, -18.0, -15.9], "range": [20.9, 17.5, 15.0], "range_without_RPBE": [3.8, 3.4, 3.0]}}}, "in_rev-vdW-DF2": {"apart": {"Rh(hfac)(CO)2*": "Rh to 1 Zn; O to 1 Zn (×2); C to 1 Zn"}, "along_the_path": {"before": {"eV_against_the_top_on_the_structures_mesh": -0.61, "parting_Rh1–C2_Å": 1.85, "bonded": "Rh to 3 Zn"}, "top": {"eV_against_the_top_on_the_structures_mesh": 0.0, "parting_Rh1–C2_Å": 2.95, "bonded": "Rh to 3 Zn; C to 1 Zn"}, "after": {"eV_against_the_top_on_the_structures_mesh": -0.01, "parting_Rh1–C2_Å": 3.36, "bonded": "Rh to 3 Zn; C to 1 Zn"}}, "at_the_top": {"bonds_to_the_slab_Å": {"Rh1–Zn(l)": [2.62, 2.66, 2.67], "C2–Zn(l)": [2.08]}, "own_bonds_Å": {"C2–O3": 1.15, "Rh1–C4": 1.81, "C4–O5": 1.17, "Rh1–O6": 2.13, "O6–C7": 1.28, "C7–C8": 1.39, "C8–C10": 1.41, "Rh1–O11": 2.18, "C10–O11": 1.26, "C10–C12": 1.55, "C12–F13": 1.35, "C12–F14": 1.35, "C12–F15": 1.35, "C7–C16": 1.55, "C16–F17": 1.36, "C16–F18": 1.35, "C16–F19": 1.34}, "bader_charge_e": -0.91, "bader_charges_e": {"Rh1": 0.29, "C2": 0.92, "O3": -1.09, "C4": 0.87, "O5": -1.13, "O6": -1.12, "C7": 0.79, "C8": -0.03, "C10": 0.85, "O11": -1.07, "C12": 1.75, "F13": -0.64, "F14": -0.63, "F15": -0.62, "C16": 1.75, "F17": -0.64, "F18": -0.62, "F19": -0.64}, "work_function_eV": {"the_layer_alone": 4.65, "with_it": 5.0}, "wavenumbers_cm-1": "38i 9 16 22 26 30 41 44 59 70 77 89 99 109 116 129 166 170 186 228 242 245 250 268 302 330 371 383 427 453 471 485 504 549 556 567 648 686 713 736 787 795 922 1065 1071 1089 1117 1131 1135 1199 1266 1445 1514 1573 1915 1981 3124", "structure_Å": "Rh1 0.00 0.00 4.29; C2 -2.71 1.18 4.25; O3 -3.01 1.14 5.35; C4 -0.49 -1.72 4.57; O5 -0.76 -2.77 4.99; O6 -0.07 2.08 4.74; C7 0.75 2.71 5.48; C8 1.99 2.31 5.95; H9 2.62 3.04 6.46; C10 2.45 0.98 5.88; O11 1.84 -0.04 5.46; C12 3.85 0.67 6.48; F13 4.47 -0.28 5.76; F14 4.64 1.77 6.50; F15 3.72 0.23 7.75; C16 0.29 4.13 5.90; F17 1.19 5.07 5.51; F18 0.19 4.21 7.25; F19 -0.90 4.45 5.37; Zn(l) 1.30 -0.87 2.19; Zn(l) -0.06 1.50 2.08; Zn(l) -1.42 -0.85 2.20; Zn(l) -2.83 1.52 2.20"}}, "notes": ["In RPBE the reactant lies above the free molecule at this structure, so barriers and rates from that state mean little there."], "run_times": ["a search for a fragment's layers with the learned potential PET-MAD (133 atoms): 1,267 s on 16 vCPUs (AMD EPYC).", "anneals by molecular dynamics, and relaxations with a learned potential, and not DFT (125 atoms): 46 s on one shared H100.", "relaxations with a learned potential, and not DFT (125 atoms): 1 s on one shared H100.", "rev-vdW-DF2 relaxation of a slab in our DFT code, 2 runs (125 atoms): 81 to 326 s each on 16 vCPUs (AMD EPYC, Intel Xeon).", "rev-vdW-DF2 single point on a slab in our DFT code, with a search for lower electronic states, 2 runs (125 atoms): 76 to 1,371 s each on 16 vCPUs (AMD EPYC, Intel Xeon).", "a search for a fragment's poses with the learned potential PET-MAD (144 atoms): 2,638 s on 16 vCPUs (Intel Xeon).", "a search for a step's saddles with the learned potential PET-MAD (144 atoms): 2,459 s on 16 vCPUs (Intel Xeon).", "rev-vdW-DF2 search for a saddle and its ends in our DFT code, with the learned potential PET-MAD choosing the steps (144 atoms): 3,762 s on 16 vCPUs (AMD EPYC).", "a run of our DFT code that needed more memory, 2 runs (125 to 144 atoms): 359 to 767 s each on 16 vCPUs (Intel Xeon).", "rev-vdW-DF2 single point on a slab in our DFT code, with a search for lower electronic states, 2 runs (125 to 144 atoms): 603 to 651 s each on 32 vCPUs (AMD EPYC).", "r²SCAN+rVV10 single point on a slab in our DFT code, with a search for lower electronic states, 2 runs (125 to 144 atoms): 414 to 706 s each on 16 vCPUs (AMD EPYC).", "optB88-vdW single point on a slab in our DFT code, with a search for lower electronic states, 2 runs (125 to 144 atoms): 171 to 504 s each on 16 vCPUs (Intel Xeon).", "RPBE single point on a slab in our DFT code, with a search for lower electronic states, 2 runs (125 to 144 atoms): 95 to 146 s each on 16 vCPUs (AMD EPYC).", "rev-vdW-DF2 force constants of an adsorbate by finite differences in our DFT code, 4 runs (144 atoms): 1,414 to 2,278 s each on 16 vCPUs (AMD EPYC, Intel Xeon)."]}